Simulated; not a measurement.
{"property": "core-level binding energies and their shifts (XPS)", "surface": "bare β-Ga₂O₃(010)", "species": "AcOH (acetic acid), after a reaction on the surface. It is split into C2H3O2 (bonded to the surface's Ga) and H (bonded to the surface's O). Within the adsorbate 1 O–H bond opened.", "structure_from": "r²SCAN+rVV10 in our DFT code relaxed it, after a search with a learned potential. That search was for the whole adsorbate and met this product on the way, so other products may lie lower, and the barrier to it wasn't calculated. In that functional it lies at -3.43 eV from the clean slab and the free adsorbate.", "series": ["Core levels of the products of the adsorption of AcOH on bare oxides, changing the oxide", "Core levels of the products of the adsorption of AcOH on β-Ga₂O₃(010), changing how the surface is ended"], "slab": "The slab was cut from the bulk crystal, with 6 planes, of which the lowest 2 are held. Its back is bare and relaxed. Here its cell has 48 Ga, 74 O, 2 C and 4 H in all, on 1.37 nm², which makes 0.73 of the added species per nm². The clean face is metastable, as a rearranged form of a slab of 120 atoms lies about 1.2 eV lower in r²SCAN+rVV10.", "definition": "A binding energy is the energy that takes one electron out of that atom's core shell, with the other electrons relaxed and the nuclei held, as in the main line of an X-ray photoelectron spectrum (XPS). It counts from the clean face's vacuum level, with the substrate's own lines held where they are on the clean face, as spectra are aligned in practice. A measured spectrum counts from the sample's Fermi level, and so lies several eV lower, so it's the distances between the lines here, the substrate's included, that compare with one. A shift is this line less the other, so that a positive one is a higher binding energy. Its initial-state part is the change in the depth of the shell's Kohn–Sham level without a hole, and its final-state part is the rest, which is negative where the hole is better screened. Satellites, multiplets and vibrations are left out.", "method": "Plane-wave PAW DFT in VASP 6.6.1, in r²SCAN, HSE06 and PBEsol, all on that one structure, with a cutoff of 450 eV, real-space projectors, Gaussian smearing of 0.05 eV, the Γ point, and the Coulomb kernel cut off across the vacuum. The PAW files are Ga_d, O, C and H. Each energy is the difference of two self-consistent total energies, with and without the hole (ΔSCF). The hole is spherical and has no spin, and the rest of the core is frozen. The runs have no spin. The electron leaves the slab. Our own classical correction turns the thin slab, with a hole in every cell, into a thick solid with one hole. It treats the hole as a charge in a layered dielectric (after Komsa and Pasquarello, Phys. Rev. Lett. 110, 095505, 2013), whose permittivity is the slab's own answer to a field in r²SCAN. With a hole the bands' fillings are held, with few or no empty bands, so VASP's warnings of too few bands and of their order are expected. The energy is minimised until a step gains under 3 meV, or for at most 16 steps (twice, if those still gain over 30), in PBEsol from the ground state's orbitals, and then in each other functional from the last one's. That aims at the state which grows out of the ground state, though where the hole pulls an empty level down, electrons can drift into it. Charges are Bader's, from critic2, and count the hole's own. They're only a rough guide to a shift, since a hole makes its atom's basin swell, and the border between two atoms of one element moves easily. So a species' gain of Bader electrons overstates what the hole draws from the slab, most of all where its atom is bonded to the surface. A bond here is a distance within about 0.4 Å of the sum of two covalent radii.", "scale": "The calculation gives only differences, so each functional is made to match one measured line of each element, which no shift depends on: O 1s at 539.9 eV in H2O gas (as given by Ozaki et al., 2016); C 1s at 290.84 eV in CH4 gas (as given by Wang and Chong, 2025); Ga 2p3/2 at 1116.4 eV from the Fermi level in gallium (as given by the X-Ray Data Booklet), with HSE06 made to match r²SCAN on GaMe3 gas instead. ", "known_errors": "Our lab check was on OH, water and small molecules on oxides, half of them on TiO₂. r²SCAN missed 14 measured shifts between two lines of one element in one sample by 0.30 eV on average, or 11% of their mean size (HSE06 by 0.31 eV and PBEsol by 0.29 eV), and by 1.1 at most, and had the right sign in 14 of the 14 of 0.2 eV or more. It missed 4 distances between lines of unlike elements by 0.34 eV on average, or 0.16% (HSE06 by 0.26 eV and PBEsol by 0.53 eV), and by 0.5 at most. That met our own marks. It had no case like this one, with such a species on this sort of substrate, so these values' errors may be larger. The scale of Ga is set in a metallic crystal, and carries over to other materials less well. On such scales r²SCAN's binding energies of gases were off from measurements by -0.1 to +0.1 eV for Sn, -1.2 to -0.3 eV for Ti, -1.1 to -0.3 eV for Cr, +0.3 to +0.4 eV for Fe and +0.2 to +0.9 eV for Co (at most 0.3%), and no other element was tested. A distance between such a line and another element's has that error too, and shifts between like compounds should be surer. On the molecules by which we chose the PAW files, r²SCAN's shifts differed on average from those of all-electron PySCF, whose whole core relaxes, by 0.03 eV for O (2%; 8 molecules; 0.05 eV in the final-state part alone), 0.05 eV for C (1%; 10 molecules; 0.03 eV in the final-state part alone) and 0.04 eV for Ga (2%; 4 molecules; 0.29 eV in the final-state part alone). In tests on a few insulators and semiconductors, a line moved by 0.03 eV on average and 0.16 at most with the holes twice as far apart, at the same coverage (21 holes, in PBEsol); by 0.03 eV on average and 0.10 at most with a thicker slab (9 holes, in PBEsol); by 0.01 eV on average and 0.08 at most with a finer k-mesh (15 holes, in PBEsol); by 0.03 eV on average and 0.13 at most with a cutoff of 600 eV and exact projectors (9 holes, in r²SCAN). Between our thin slabs of one compound, the distance of the substrate's own lines from each other varies by up to about 0.4 eV (0.7 in SrTiO₃). No shift of a surface species from a free molecule was checked against measurements, and such a one also has the error of the face's vacuum level. The lines are for this coverage, and include the field of the species in the other cells. In three PBEsol tests outside metals, a quarter of the coverage moved a line by 0.14 to 0.37 eV, or 14 to 27% of the species' change to the vacuum level. A line also depends on its structure: bonds 0.02 Å shorter moved one molecule's Hf 4f by 0.22 eV.", "substrate": {"about": "Its own lines are of a hole on one atom near the clean slab's middle, which is only 4 Å under its outermost atoms, moved by their initial-state shifts to the mean of that element's atoms there.", "binding_energy_eV": {"Ga 2p3/2": {"r²SCAN": 1123.11, "HSE06": 1123.21, "PBEsol": 1122.89}, "O 1s": {"r²SCAN": 536.34, "HSE06": 536.29, "PBEsol": 536.42}}, "standard_deviation_of_those_atoms'_levels_in_r²SCAN_eV": {"Ga": 0.11, "O": 0.21}, "electronic_permittivity_in_the_slab's_middle_in_r²SCAN": 3.9, "change_of_the_vacuum_level_from_the_clean_face's_in_r²SCAN_eV": -0.88}, "lines": [{"line": "O 1s", "atom": "O1", "which_is": "O in C2H3O2, bonded to C, and to Ga of the surface", "atoms_like_it_with_itself": 2, "bond_lengths_ang": {"C": [1.26], "surface Ga": [1.92]}, "height_over_the_clean_face's_outermost_heavy_atom_ang": 1.6, "binding_energy_eV": {"r²SCAN": 538.56, "HSE06": 538.55, "PBEsol": 538.57}, "shifts": [{"from": "the substrate's own line", "eV": {"r²SCAN": 2.22, "HSE06": 2.26, "PBEsol": 2.15}, "initial-state_part_in_r²SCAN_eV": 1.25, "final-state_part_in_r²SCAN_eV": 0.97}, {"from": "free AcOH's O bonded to C", "eV": {"r²SCAN": 0.38, "HSE06": 0.35, "PBEsol": 0.31}, "initial-state_part_in_r²SCAN_eV": 2.03, "final-state_part_in_r²SCAN_eV": -1.65}], "in_r²SCAN": {"bader_charge_without_and_with_the_hole_e": [-1.24, -0.72], "species'_gain_of_bader_electrons_with_the_hole": 0.21, "range_of_the_like_atoms'_initial-state_shifts_from_this_one_eV": [0.0, 0.32], "correction_for_the_hole's_images_already_included_eV": 2.48}}, {"line": "C 1s", "atom": "C2", "which_is": "C in C2H3O2, bonded to 2 O and C", "atoms_like_it_with_itself": 1, "bond_lengths_ang": {"O": [1.26, 1.28], "C": [1.49]}, "height_over_the_clean_face's_outermost_heavy_atom_ang": 2.2, "doubt": "Its energy was slow to settle, probably as electrons drifted into a level that the hole pulls down. So every functional's value may include some or all of that transfer, and a measured line may be split, or lie higher. ", "binding_energy_eV": {"r²SCAN": 295.1, "HSE06": 295.5, "PBEsol": 294.91}, "shifts": [{"from": "free AcOH's C bonded to 2 O and C", "eV": {"r²SCAN": -0.16, "HSE06": 0.03, "PBEsol": -0.25}, "initial-state_part_in_r²SCAN_eV": 1.81, "final-state_part_in_r²SCAN_eV": -1.97}], "in_r²SCAN": {"bader_charge_without_and_with_the_hole_e": [1.63, 0.47], "species'_gain_of_bader_electrons_with_the_hole": 0.38, "correction_for_the_hole's_images_already_included_eV": 2.47}}, {"line": "C 1s", "atom": "C3", "which_is": "C in C2H3O2, bonded to 3 H and C", "atoms_like_it_with_itself": 1, "bond_lengths_ang": {"H": [1.09, 1.09, 1.09], "C": [1.49]}, "height_over_the_clean_face's_outermost_heavy_atom_ang": 3.6, "binding_energy_eV": {"r²SCAN": 291.6, "HSE06": 291.65, "PBEsol": 291.54}, "shifts": [{"from": "free AcOH's C bonded to 3 H and C", "eV": {"r²SCAN": 0.02, "HSE06": 0.04, "PBEsol": -0.02}, "initial-state_part_in_r²SCAN_eV": 1.05, "final-state_part_in_r²SCAN_eV": -1.03}], "in_r²SCAN": {"bader_charge_without_and_with_the_hole_e": [0.0, -1.13], "species'_gain_of_bader_electrons_with_the_hole": 0.15, "correction_for_the_hole's_images_already_included_eV": 2.76}}, {"line": "Ga 2p3/2", "atom": "Ga4", "which_is": "surface Ga bonded to 3 O, and to O of the species", "atoms_like_it_with_itself": 1, "bond_lengths_ang": {"O": [1.76, 1.84, 1.87], "species O": [1.92]}, "height_over_the_clean_face's_outermost_heavy_atom_ang": -0.1, "binding_energy_eV": {"r²SCAN": 1123.0, "HSE06": 1123.09, "PBEsol": 1122.84}, "shifts": [{"from": "the substrate's own line", "eV": {"r²SCAN": -0.11, "HSE06": -0.13, "PBEsol": -0.05}, "initial-state_part_in_r²SCAN_eV": -0.21, "final-state_part_in_r²SCAN_eV": 0.1}], "in_r²SCAN": {"bader_charge_without_and_with_the_hole_e": [1.9, 2.31], "correction_for_the_hole's_images_already_included_eV": 2.22}}, {"line": "Ga 2p3/2", "atom": "Ga5", "which_is": "surface Ga bonded to 3 O, and to O of the species", "atoms_like_it_with_itself": 1, "bond_lengths_ang": {"O": [1.81, 1.82, 1.87], "species O": [1.87]}, "height_over_the_clean_face's_outermost_heavy_atom_ang": -0.1, "binding_energy_eV": {"r²SCAN": 1123.86, "HSE06": 1123.97, "PBEsol": 1123.66}, "shifts": [{"from": "the substrate's own line", "eV": {"r²SCAN": 0.75, "HSE06": 0.76, "PBEsol": 0.76}, "initial-state_part_in_r²SCAN_eV": 0.6, "final-state_part_in_r²SCAN_eV": 0.15}], "in_r²SCAN": {"bader_charge_without_and_with_the_hole_e": [1.93, 2.33], "correction_for_the_hole's_images_already_included_eV": 2.23}}, {"line": "O 1s", "atom": "O6", "which_is": "surface O bonded to H and 2 Ga", "atoms_like_it_with_itself": 1, "bond_lengths_ang": {"H": [0.96], "Ga": [1.87, 1.99]}, "height_over_the_clean_face's_outermost_heavy_atom_ang": -0.1, "binding_energy_eV": {"r²SCAN": 538.59, "HSE06": 538.58, "PBEsol": 538.54}, "shifts": [{"from": "the substrate's own line", "eV": {"r²SCAN": 2.25, "HSE06": 2.29, "PBEsol": 2.11}, "initial-state_part_in_r²SCAN_eV": 1.32, "final-state_part_in_r²SCAN_eV": 0.93}], "in_r²SCAN": {"bader_charge_without_and_with_the_hole_e": [-1.32, -0.86], "correction_for_the_hole's_images_already_included_eV": 2.21}}], "agreement_of_the_functionals": {"shifts_whose_sign_they_agree_on": 4, "shifts_whose_sign_they_disagree_on": 0, "other_shifts_within_0.1_eV_of_zero_in_one_or_more": 3, "their_mean_span": "0.11 eV, or 13% of the shifts' mean size"}, "clean_face's_top_atoms'_binding_energies_in_r²SCAN_eV": ["O bonded to 2 Ga, 0.0 Å deep: 535.48", "Ga bonded to 3 O, 0.4 Å deep: 1123.61", "O bonded to 3 Ga, 0.0 Å deep: 536.66", "Ga bonded to 4 O, 0.4 Å deep: 1123.31", "Ga bonded to 6 O, 1.5 Å deep: 1123.10", "O bonded to 4 Ga, 1.7 Å deep: 536.50", "Ga bonded to 4 O, 1.5 Å deep: 1122.93", "O bonded to 3 Ga, 1.7 Å deep: 536.18"], "structure": {"about": "In Å, with z along the outward normal. The atoms with lines are numbered, and the rest of the species and the slab's nearest atoms follow.", "cell_ang": [[11.595, 0.0, 0.0], [-2.913, 11.854, 0.0], [0.0, 0.0, 22.0]], "atoms": ["O1 0.00 0.00 0.00", "C2 1.09 0.17 0.59", "C3 1.18 -0.17 2.05", "Ga4 -0.45 -0.89 -1.64", "Ga5 2.24 1.40 -1.65", "O6 3.93 2.20 -1.63", "O 2.16 0.60 0.05", "H 1.56 -1.19 2.11", "H 0.20 -0.14 2.50", "H 1.88 0.48 2.56", "H 4.42 2.19 -0.80", "O -2.04 -1.64 -1.55", "O 0.88 2.60 -1.65", "O 2.32 0.34 -3.12", "O 1.02 -2.00 -1.68", "O -0.37 0.28 -3.09", "Ga 5.21 2.14 -3.15", "O 6.61 2.57 -1.58", "O 5.33 4.13 -3.23", "O 5.39 0.21 -3.14", "O 3.99 2.15 -4.63", "Ga -0.47 -0.71 -4.68", "Ga 2.36 1.31 -4.71", "Ga -3.16 -1.58 -2.97", "O 2.32 4.25 -3.33", "O 3.67 -1.68 -1.59", "Ga 0.89 -3.82 -2.01", "O -0.42 -3.68 -3.35", "Ga -0.64 2.20 -3.02", "Ga 1.00 4.42 -2.01", "Ga 2.50 -1.62 -3.04", "O -1.81 2.31 -1.57", "Ga 3.83 5.26 -3.08", "O -2.11 -1.53 -4.61"]}, "run_times": ["the ground state of a slab in VASP, in PBEsol and then r²SCAN and then HSE06, with its answer to a field (128 atoms): 2,009 s on 16 vCPUs (AMD EPYC).", "a core hole of a slab in VASP, in PBEsol and then r²SCAN and then HSE06, 6 runs (128 atoms): 1,502 to 2,337 s each on 16 vCPUs (AMD EPYC, Intel Xeon)."]}